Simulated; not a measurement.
{"formula": "UCu4Au", "space_group": "F-43m", "property": "optical response and colour of a metal", "method": {"name": "r²SCAN", "program": "dft", "known_error": "In our tests on 21 metals, its reflectance near 633 nm missed the measured one by 4 percentage points in the median, but by 19 to 28 in copper, TiN and AuAl₂, and in an earlier test by 38 in VN."}, "notes": ["The spectrum is that of independent particles, without local fields or spin–orbit coupling. The free electrons' damping isn't calculated, but taken as 0.1 eV. The transitions between bands are smeared by 0.1 eV, and their lifetimes, which would smooth peaks and dips, are left out.", "A reflectance is a flat surface's at normal incidence, and the colour is that of its mirror reflection in daylight. They and ε are means over polarisations. The film is free-standing and has that mean ε, and the sunlight is AM1.5G. The sphere is far smaller than the wavelength, and a value for a range is a mean over photon energy.", "The lowest plasmon is taken as the first energy at which ε₁ rises through zero with an ε₂ under 2, or under 5 if that zero is sharp. The strongest peak of energy loss can lie far higher. Over 8 eV ε₁ often grazes zero, so the plasmon can be many eV wide, and another zero could have counted. Its energy hasn't been tested against measurement.", "The remaining notes are on the crystal's structure and ground state.", "A partly filled 5f shell has several states in r²SCAN, and a calculation can end in one that is up to 0.1 eV per atom above the lowest, with another gap and another ranking of the magnetic orders. In our tests, r²SCAN's volumes for metals with moments on uranium ran from 4% too small to 7% too large.", "DFT can miss strong correlation in the 5f bands of uranium, so the real states at the Fermi level may be quite different.", "r²SCAN can give a metal moments that are too large, or that the real one lacks, and can choose the wrong order."], "caution": "The crystal's structure or ground state is in some doubt; see the notes after the results.", "values": {"unscreened_plasma_energy_of_free_electrons_eV": 1.51, "polarisation_of_plasmon_and_onset": "in the direction in which the crystal conducts best", "lowest_plasmon_eV": 11.74, "interband_onset_eV": null, "reflectance_percent": {"450 nm": 54, "550 nm": 53, "633 nm": 47, "650 nm": 46}, "permittivity_at_633_nm": {"ε1": 11, "ε2": 19}, "interband_ε2": {"0.5 eV": 101, "0.75 eV": 61, "1 eV": 29, "1.25 eV": 11, "1.5 eV": 12, "2 eV": 19, "3 eV": 16, "5 eV": 10}, "colour_CIELAB": {"L*": 77, "a*": -3, "b*": -2, "C*": 4}, "sunlight_absorbed_by_an_opaque_piece_percent": 46, "daylight_through_a_10_nm_film_percent": 20, "width_of_hyperbolic_range_eV": null, "absorption_of_a_small_sphere_in_water_um2_per_um3": {"400 to 700 nm": 12, "700 to 1350 nm": 7.1}, "mean_interband_ε2_from_800_to_2500_nm": 37}, "structure": {"cell": {"a": 7.128}, "sites": [["U", "4a", 0, 0, 0], ["Cu", "16e", 0.6237, 0.6237, 0.6237], ["Au", "4c", 0.25, 0.25, 0.25]], "relaxed_in": "r²SCAN", "starting_structure": "a calculated one from the Materials Project"}, "ground_state": {"method": "r²SCAN", "program": "dft", "energy_above_hull_meV_per_atom": 0, "magnetic_order": "antiferromagnetic"}, "notes_on_the_results": {"notes": ["The free electrons' plasma energy is 1.51 eV (1.6 at 45° from c, 1.6 at 35° from a and 1.4 at 55° from b). The plasmon is given for light polarised in the direction in which the crystal conducts best. That polarisation's ε₁ first rises through zero at 1.30 eV, but with an ε₂ of 11 that is too damped to count as a plasmon. The lowest zero that is sharp, or has little loss, is the plasmon at 11.74 eV.", "Up to 8 eV, the mean ε₂ of the transitions between bands has a local peak of 24 at 2.3 eV. For light polarised in the direction in which the crystal conducts best, the ε₂ of the transitions between bands is already over 1 at 0.3 eV, the lowest energy that is looked at, so no onset is given. A clear window, in which it stays under 1 just above the plasmon, is looked for only where the plasmon lies under 5 eV.", "Between 0.5 and 5 eV, a small sphere of it in water absorbs with its most prominent peak at 1.28 eV, where its cross-section for each volume is 12 μm² per μm³ and ε is −0.94 + 11i for the polarisation that absorbs most. By 5 eV that cross-section has risen further, to 47. The sphere's plasmon needs ε₁ near −3.5 and a small ε₂.", "From 4.69 eV to 5.04 eV, ε₁ is negative for one polarisation and positive for another, and that is the widest of several such stretches. But to count as hyperbolic it has to be larger in size than ε₂ in both, and no such range is 0.05 eV wide. Within that stretch it comes nearest at 4.84 eV, where ε is −0.42 + 10i at 35° from b and 0.94 + 9.9i at 55° from b.", "r²SCAN puts the filled d bands of Cu too high, so any transitions from them begin too low, in a true metal by some tenths of an eV. These are the figures of the magnetic order that is given, and can change much with that order. The plasma energy and colour can be far off if the moments are false. Correlation, which makes the electrons of a narrow f band heavier, is left out, so the real plasma energies are probably lower. Its magnetic order, with its orbitals, has less symmetry than the structure, and so adds to any difference between polarisations. Domains, or warmth, would average that part out. r²SCAN misplaces the f levels of uranium, so the transitions from or to them are unreliable.", "The order of its spins splits polarisations that the structure makes alike, so its contrast between polarisations and any hyperbolic range may owe something to that order, and aren't given as values.", "The remaining notes are on the crystal's structure and ground state.", "The ground state's moments on uranium are the spins alone, without the orbital moments that spin–orbit coupling brings. The real moments on uranium, and their order, may be quite different, and in many such metals they vanish.", "In its magnetic order, a distortion strains the crystal by up to 0.7% and shifts atoms by up to 0.02 Å, which is averaged out in the structure that is given."]}, "run_times": {"this_property": ["r²SCAN single point with independent-particle optics (12 atoms, 500 k-points, 80 empty bands, spin-polarised): 2.2 h on 16 vCPUs (AMD EPYC)."]}}